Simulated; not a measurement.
{"conductor": "Ir (fcc)", "boundary": "Σ9 (221)[1-10] symmetric tilt boundary", "disorientation_deg": 38.9, "guest": "B", "series": ["The resistance that guests add to the Σ9 (221)[1-10] symmetric tilt boundary of Ir (fcc)", "The resistance that B adds to conductors' grain boundaries"], "method": "Landauer transmission at zero bias between two semi-infinite perfect crystals, from plane-wave PAW DFT in our DFT code, in r²SCAN, PBEsol, LAK (the meta-GGA of Lebeda, Aschebrock and Kümmel) and PBEsol+SOC (with spin–orbit coupling), all on one structure. The junction's potential comes from a slab of 77 atoms, with about 15 Å or more of each crystal, k-points that span 38 Å or more, a Gaussian smearing of 0.1 eV and no search for lower electronic states. Each crystal's potential comes from a bulk run of its own. The plane waves fade out smoothly around 570 eV in r²SCAN, 330 eV in PBEsol, 570 eV in LAK and 330 eV in PBEsol+SOC. The conductance per area, G, is averaged over the electrons' energies at 300 K, with the atoms at rest, and is summed over 814 inequivalent k-points in r²SCAN, which the program refined. With G₁ and G₂ the perfect crystals' ballistic conductances, the specific resistance is 1/G − (1/G₁ + 1/G₂)/2, a formula that takes the arriving electrons' directions to be randomised. 1 fΩ m² is 10⁻¹⁵ Ω m². Those sizes and methods are of the cell with 4.51 guests per nm². The clean boundary has the same cutoffs, in its own repeat.", "structure_found_by": "The clean boundary is flat, ordered and at 0 K. 1,811 trials on interatomic potentials, ranked by the learned potential PET-MAD, proposed its forms. r²SCAN relaxed the best in a periodic bicrystal, whose boundaries are about 12 Å apart, and this is the lowest that ended soundly, or the simplest that ties with it. It was then set between two perfect crystals at r²SCAN's lattice, which were held at the offset of that bicrystal's grains, and r²SCAN relaxed the 20 Å between them again, in a slab with about 7 Å or more of each. At 1.13 guests per nm², a learned potential proposed the guest's sites, r²SCAN relaxed 6 of them, and the lowest sound one was taken. Each denser cell starts from that site in a smaller repeat, with no new search, so it needn't be the lowest form at its coverage, and whether it would form wasn't calculated. Every cell was relaxed as a bicrystal with guests at one of its two boundaries, whose grains could part and slide, and then between perfect crystals as the clean one was. The guests are an ordered array, and not a random one. The dilute guest had no moment over 0.1 μB, so no cell has spin.", "tests": "On 15 ordered grain boundaries in 11 conductors, 25 Å of each crystal in the slab changed the resistance by at most 0.5%. Relaxing a region about 10 Å thicker around each of those boundaries changed its resistance by at most 2%. As a second code, SIESTA with TBtrans repeated 200 of our smaller ordered boundaries in PBEsol, on the same structures and by the same formula. Of those, 95 had a guest, and 183 were drawn at random. It gave no result on 2 more. Our DFT code's whole resistance differed from SIESTA's by a median 1.3%, and by at most 20%. In seven null tests, in which the guest was the host's own atom in a shaken supercell, the resistance came within 1.5% of the clean boundary's, and our margin for a real change is twice that. Without the refined run, what the guests add in the main method moved by a median 0.2% of the clean boundary's resistance, and by at most 3%, in 51 cells of 19 cases. A null test at copper's coherent twin was then 3.6% off, so without that run the margin is 7% at a boundary that reflects under a tenth.", "lab_check": "We found no usable measurement of what a known amount of an impurity adds to a boundary's resistance. On elemental metals' clean boundaries this method missed its lab check, as in earlier studies, since real polycrystals resisted up to several times as much.", "the_dilute_site": {"about": "In r²SCAN, PBEsol and RPBE, on r²SCAN's structures, scaled to each method's lattice, at a fixed length and at 0 K. A negative energy favours the boundary over the guest's lowest site in the bulk. In 20 tests, twice the area moved such an energy by about 0.04 eV on average (3 to 6% of the mean size), and by 0.2 eV at most. The lab check above isn't of these energies.", "sort": "an added atom", "distance_from_the_boundary's_plane_A": 0.45, "segregation_energy_eV": {"r²SCAN": -1.74, "PBEsol": -1.9, "RPBE": -1.55}}, "by_coverage": [{"guests_per_nm2": 1.13, "guests'_spacing_along_their_rows_and_between_those_A": [9.8, 9.0], "doubts": ["Some of these results are doubtful; see the notes after them."], "results": {"r²SCAN": {"specific_resistance_fOhm_m2": 0.653, "conductance_per_fOhm_m2": 0.8587, "perfect_crystal's_ballistic_conductance_per_fOhm_m2": 1.96, "percent_of_channels_reflected": 56.1, "program's_estimate_of_the_k_sum's_error_in_the_conductance_percent": 0.9}, "PBEsol": {"specific_resistance_fOhm_m2": 0.63, "conductance_per_fOhm_m2": 0.8799, "perfect_crystal's_ballistic_conductance_per_fOhm_m2": 1.98, "percent_of_channels_reflected": 55.5, "program's_estimate_of_the_k_sum's_error_in_the_conductance_percent": 0.9}, "LAK": {"specific_resistance_fOhm_m2": 0.694, "conductance_per_fOhm_m2": 0.8241, "perfect_crystal's_ballistic_conductance_per_fOhm_m2": 1.93, "percent_of_channels_reflected": 57.2, "program's_estimate_of_the_k_sum's_error_in_the_conductance_percent": 0.8}, "PBEsol+SOC": {"specific_resistance_fOhm_m2": 0.686, "conductance_per_fOhm_m2": 0.8195, "perfect_crystal's_ballistic_conductance_per_fOhm_m2": 1.87, "percent_of_channels_reflected": 56.2, "program's_estimate_of_the_k_sum's_error_in_the_conductance_percent": 0.9}}, "clean_boundary's_specific_resistance_fOhm_m2": {"r²SCAN": 0.634, "PBEsol": 0.61, "LAK": 0.674, "PBEsol+SOC": 0.672}, "added_resistance_fOhm_m2": {"r²SCAN": 0.019, "PBEsol": 0.02, "LAK": 0.02, "PBEsol+SOC": 0.015}, "added_as_percent_of_the_clean": {"r²SCAN": 3, "PBEsol": 3, "LAK": 3, "PBEsol+SOC": 2}, "agreement": "The change is within our margin of 3% in some of the methods.", "in_r²SCAN": {"guest's_neighbours_within_1.25_times_its_shortest_bonds_A": {"Ir": [2.09, 2.16, 2.16, 2.21, 2.39, 2.39, 2.62, 2.62]}, "widening_over_the_clean_boundary_A": 0.04, "grains'_slide_from_the_start_A": 0.02, "largest_change_in_a_distance_under_3.5_A_from_the_start_A": 0.02, "guest's_Bader_charge_e": 0.34}, "notes_on_the_results": {"doubts": ["In r²SCAN and PBEsol and LAK and PBEsol+SOC this cell or the clean one lacks the second, refined self-consistent run, so their difference is less sure."]}}, {"guests_per_nm2": 2.25, "guests'_spacing_along_their_rows_and_between_those_A": [5.4, 8.2], "doubts": ["Some of these results are doubtful; see the notes after them."], "results": {"r²SCAN": {"specific_resistance_fOhm_m2": 0.67, "conductance_per_fOhm_m2": 0.8474, "perfect_crystal's_ballistic_conductance_per_fOhm_m2": 1.96, "percent_of_channels_reflected": 56.8, "program's_estimate_of_the_k_sum's_error_in_the_conductance_percent": 0.8}, "PBEsol": {"specific_resistance_fOhm_m2": 0.648, "conductance_per_fOhm_m2": 0.8662, "perfect_crystal's_ballistic_conductance_per_fOhm_m2": 1.98, "percent_of_channels_reflected": 56.2, "program's_estimate_of_the_k_sum's_error_in_the_conductance_percent": 0.8}, "LAK": {"specific_resistance_fOhm_m2": 0.711, "conductance_per_fOhm_m2": 0.8128, "perfect_crystal's_ballistic_conductance_per_fOhm_m2": 1.93, "percent_of_channels_reflected": 57.8, "program's_estimate_of_the_k_sum's_error_in_the_conductance_percent": 0.9}, "PBEsol+SOC": {"specific_resistance_fOhm_m2": 0.697, "conductance_per_fOhm_m2": 0.8124, "perfect_crystal's_ballistic_conductance_per_fOhm_m2": 1.87, "percent_of_channels_reflected": 56.6, "program's_estimate_of_the_k_sum's_error_in_the_conductance_percent": 0.9}}, "clean_boundary's_specific_resistance_fOhm_m2": {"r²SCAN": 0.634, "PBEsol": 0.61, "LAK": 0.674, "PBEsol+SOC": 0.672}, "added_resistance_fOhm_m2": {"r²SCAN": 0.036, "PBEsol": 0.038, "LAK": 0.037, "PBEsol+SOC": 0.025}, "added_as_percent_of_the_clean": {"r²SCAN": 6, "PBEsol": 6, "LAK": 5, "PBEsol+SOC": 4}, "agreement": "All 4 methods with a value have it raise the resistance, by 4% to 6%.", "in_r²SCAN": {"guest's_neighbours_within_1.25_times_its_shortest_bonds_A": {"Ir": [2.1, 2.17, 2.17, 2.23, 2.39, 2.39, 2.62, 2.62]}, "widening_over_the_clean_boundary_A": 0.08, "grains'_slide_from_the_start_A": 0.06, "largest_change_in_a_distance_under_3.5_A_from_the_start_A": 0.13, "guest's_Bader_charge_e": 0.33}, "notes_on_the_results": {"doubts": ["In r²SCAN and PBEsol and LAK and PBEsol+SOC this cell or the clean one lacks the second, refined self-consistent run, so their difference is less sure."]}}, {"guests_per_nm2": 4.51, "guests'_spacing_along_their_rows_and_between_those_A": [2.7, 8.2], "doubts": ["Some of these results are doubtful; see the notes after them."], "results": {"r²SCAN": {"specific_resistance_fOhm_m2": 0.669, "conductance_per_fOhm_m2": 0.8469, "perfect_crystal's_ballistic_conductance_per_fOhm_m2": 1.95, "percent_of_channels_reflected": 56.7, "program's_estimate_of_the_k_sum's_error_in_the_conductance_percent": 0.8}, "PBEsol": {"specific_resistance_fOhm_m2": 0.646, "conductance_per_fOhm_m2": 0.8675, "perfect_crystal's_ballistic_conductance_per_fOhm_m2": 1.97, "percent_of_channels_reflected": 56.1, "program's_estimate_of_the_k_sum's_error_in_the_conductance_percent": 0.8}, "LAK": {"specific_resistance_fOhm_m2": 0.704, "conductance_per_fOhm_m2": 0.8171, "perfect_crystal's_ballistic_conductance_per_fOhm_m2": 1.92, "percent_of_channels_reflected": 57.5, "program's_estimate_of_the_k_sum's_error_in_the_conductance_percent": 0.8}, "PBEsol+SOC": {"specific_resistance_fOhm_m2": 0.692, "conductance_per_fOhm_m2": 0.8159, "perfect_crystal's_ballistic_conductance_per_fOhm_m2": 1.87, "percent_of_channels_reflected": 56.5, "program's_estimate_of_the_k_sum's_error_in_the_conductance_percent": 0.9}}, "clean_boundary's_specific_resistance_fOhm_m2": {"r²SCAN": 0.634, "PBEsol": 0.61, "LAK": 0.674, "PBEsol+SOC": 0.672}, "added_resistance_fOhm_m2": {"r²SCAN": 0.035, "PBEsol": 0.036, "LAK": 0.03, "PBEsol+SOC": 0.02}, "added_as_percent_of_the_clean": {"r²SCAN": 5, "PBEsol": 6, "LAK": 4, "PBEsol+SOC": 3}, "agreement": "All 4 methods with a value have it raise the resistance, by 3% to 6%.", "in_r²SCAN": {"guest's_neighbours_within_1.25_times_its_shortest_bonds_A": {"Ir": [2.11, 2.17, 2.17, 2.24, 2.35, 2.35]}, "widening_over_the_clean_boundary_A": 0.15, "grains'_slide_from_the_start_A": 0.09, "largest_change_in_a_distance_under_3.5_A_from_the_start_A": 0.18, "guest's_Bader_charge_e": 0.36}, "notes_on_the_results": {"doubts": ["In r²SCAN and PBEsol and LAK and PBEsol+SOC this cell or the clean one lacks the second, refined self-consistent run, so their difference is less sure."]}}], "the_boundary": {"about": "In r²SCAN, for the clean boundary in the periodic bicrystal. A bond joins atoms within 3.28 Å. An atom is disturbed if its neighbours lie, as a root mean square, over a tenth of the shortest bond from their places in either grain.", "lattice_constants_A": [3.845, 3.845, 3.845], "energy_J_m2": 1.286, "excess_volume_A3_per_A2": 0.3, "repeat's_area_A2": 22.2, "the_boundary's_plane_is": "a glide plane", "disturbed_atoms_per_nm2": 36.1, "net_bonds_missing_per_nm2": 27.1, "shortest_distances_A": {"bicrystal": {"Ir–Ir": 2.56}, "bulk": {"Ir–Ir": 2.72}}}, "structure_at_4.51_guests_per_nm2": {"guest's_place_among_the_atoms_between_counted_from_0": 15, "repeat_in_the_plane_A": [[2.7188, 0.0, 0.0], [0.0, 8.1564, 0.0]], "lower_crystal": {"fills_the_heights_below_A": 2.713, "vectors_A": [[-2.7188, 0.0, 0.0], [0.0, -8.1564, 0.0], [1.3594, 2.2657, 0.6408]], "atoms_A": [["Ir", 0.679, 2.031, 6.238]]}, "atoms_between_A": [["Ir", 2.039, 7.013, 3.029], ["Ir", 0.679, 1.124, 3.669], ["Ir", 2.039, 3.383, 4.311], ["Ir", 0.679, 5.654, 4.953], ["Ir", 2.039, 7.934, 5.595], ["Ir", 0.679, 2.03, 6.255], ["Ir", 2.039, 4.299, 6.873], ["Ir", 0.679, 6.568, 7.486], ["Ir", 2.039, 0.662, 8.189], ["Ir", 0.679, 2.95, 8.778], ["Ir", 2.039, 5.238, 9.421], ["Ir", 0.679, 7.471, 10.159], ["Ir", 2.039, 1.6, 10.787], ["Ir", 0.679, 3.893, 11.29], ["Ir", 2.039, 6.001, 12.023], ["B", 0.679, 0.183, 12.08], ["Ir", 0.679, 2.156, 13.145], ["Ir", 2.039, 8.002, 13.74], ["Ir", 0.679, 5.716, 14.361], ["Ir", 2.039, 3.479, 15.02], ["Ir", 0.679, 1.225, 15.691], ["Ir", 2.039, 7.102, 16.331], ["Ir", 0.679, 4.852, 16.933], ["Ir", 2.039, 2.585, 17.59], ["Ir", 0.679, 0.301, 18.234], ["Ir", 2.039, 6.202, 18.874], ["Ir", 0.679, 3.94, 19.516], ["Ir", 2.039, 1.677, 20.137], ["Ir", 0.679, 7.564, 20.798], ["Ir", 2.039, 5.298, 21.433], ["Ir", 0.679, 3.024, 22.077]], "upper_crystal": {"fills_the_heights_above_A": 22.395, "vectors_A": [[2.7188, 0.0, 0.0], [0.0, 8.1564, 0.0], [-1.3594, -2.2657, 0.6408]], "atoms_A": [["Ir", 2.039, 6.201, 18.871]]}}, "run_times": ["r²SCAN relaxation between two leads, in our DFT code (52 atoms): 10 s on one H200.", "r²SCAN relaxation of a bicrystal and its third vector, in our DFT code, 2 runs (77 to 153 atoms): 12 to 22 s each on one H100.", "r²SCAN relaxation of a bicrystal and its third vector, in our DFT code, 2 runs (76 to 152 atoms): 44 to 189 s each on 32 vCPUs (AMD EPYC, AMD EPYC 9755).", "r²SCAN relaxation between two leads, in our DFT code, 2 runs (105 to 209 atoms): 22 to 35 s each on one H100.", "r²SCAN transmission in our DFT code, 4 runs (76 to 305 atoms): 50 to 380 s each on one H100.", "PBEsol transmission in our DFT code, 3 runs (77 to 305 atoms): 73 to 267 s each on one H100.", "LAK transmission in our DFT code, 4 runs (76 to 305 atoms): 53 to 354 s each on one H100.", "PBEsol+SOC transmission in our DFT code, 4 runs (76 to 305 atoms): 120 to 1,256 s each on one H100.", "PBEsol transmission in our DFT code (76 atoms): 538 s on 32 vCPUs (AMD EPYC 9755).", "r²SCAN relaxation of a bicrystal and its third vector, in our DFT code, 2 runs (38 to 39 atoms): 33 to 222 s each on 16 vCPUs (AMD EPYC 9755, Intel Xeon).", "r²SCAN relaxation between two leads, in our DFT code (53 atoms): 139 s on 32 vCPUs (AMD EPYC 9755)."]}